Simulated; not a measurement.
{"formula": "Rb3DyHo2S6", "space_group": "C2/m", "property": "refractive index and optical absorption", "method": {"name": "r²SCAN+rVV10 by independent particles, moved to HSE06's gap, without excitons, local fields, phonons or spin–orbit coupling", "program": "our DFT code", "known_error": "We have no test with 4f electrons held in the core, and in our tests on 54 other crystals with direct gaps over 1.2 eV, it missed the refractive index measured below the gap by 3% on average."}, "notes": ["The 4f electrons of Dy and Ho are held in the core, so every transition from or to them is missing, and the real crystal can absorb light below these onsets.", "The onsets share the error of HSE06's gap. In our tests on six semiconductors with 4f electrons in the core, HSE06's gap was narrower than the measured one, mostly an edge of absorption, by 0.35 eV on average and by up to 0.6.", "Coordinates of k are in the reciprocal axes of the conventional cell.", "The remaining notes are on the crystal's structure and ground state.", "Dy and Ho are calculated as trivalent, with their 4f electrons held in the core, so those moments and levels are left out. Their PAW files are pslibrary's, regenerated with an added f projector that was set by agreement with VASP.", "The gap in r²SCAN+rVV10 is usually too narrow, but the 4f levels that are left out, above all Pr's and Tb's, can really lie inside a wide gap, and make the real one narrower still."], "values": {"refractive_index_at_long_wavelengths": 2.15, "electronic_permittivity": 4.62, "refractive_index_at_589_nm": 2.25, "refractive_index_at_589_nm_by_polarisation": {"perpendicular to the ab plane": 2.17, "along b": 2.28, "along a": 2.28}, "birefringence_at_long_wavelengths": 0.084, "birefringence_at_589_nm": 0.106, "abbe_number": 16, "onset_of_direct_absorption_at_1_per_μm_eV": 3.9, "onset_above_band_gap_eV": 0.7, "onset_of_direct_absorption_at_10_per_μm_eV": 3.96, "direct_absorption_at_589_nm_per_μm": 0, "efficiency_of_an_ideal_solar_cell_0.5_μm_thick_by_direct_absorption_percent": 0.1}, "structure": {"cell": {"a": 6.968, "b": 12.067, "c": 7.954, "beta": 106.98}, "sites": [["Rb", "2a", 0, 0, 0], ["Rb", "4g", 0, 0.3336, 0], ["Dy", "2d", 0, 0.5, 0.5], ["Ho", "4h", 0, 0.1667, 0.5], ["S", "4i", 0.2299, 0, 0.6931], ["S", "8j", 0.2317, 0.3327, 0.6932]], "relaxed_in": "r²SCAN+rVV10", "starting_structure": "a calculated one from the Alexandria database"}, "ground_state": {"method": "r²SCAN+rVV10", "program": "our DFT code", "energy_above_hull_meV_per_atom": 0, "magnetic_order_without_4f_moments": "none"}, "notes_on_the_results": {"notes": ["Every transition is moved up by 0.63 eV, which makes the least direct gap 3.63 eV, as in HSE06. The band gap in HSE06 is 3.20 eV, and without phonons nothing is absorbed between the two.", "The transition across r²SCAN+rVV10's least direct gap, at a point near k = (0.5, 0.39, −0.5), is forbidden or nearly so: its Kane energy 2|p|²/m is under 0.01 eV. The first transition at that point whose mean Kane energy is 1 eV or more lies 0.33 eV higher.", "Up to 11 eV, the mean ε₂, smoothed by 0.1 eV, has peaks of 6.8 at 4.7 eV, 7.3 at 7.2 eV, 7.1 at 8.0 eV and 3.4 at 10.1 eV."]}, "run_times": {"this_property": ["Our DFT code, HSE06 single point with band energies (12 atoms, 30 k-points, bands at 5 k-points): 4.1 min on 16 vCPUs (Intel Xeon).", "Our DFT code, r²SCAN+rVV10 single point with independent-particle optics (12 atoms, 63 k-points, 121 bands, k·p interpolation between the k-points): 1.8 min on 4 vCPUs (Intel Xeon).", "Our DFT code, r²SCAN+rVV10 single point with independent-particle optics (12 atoms, 63 k-points, 1 k-point for the optics, 41 empty bands): 62 s on 4 vCPUs (Intel Xeon).", "Together these used 77 vCPU-minutes."]}}